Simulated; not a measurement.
{"formula": "NiP2", "space_group": "C2/c", "property": "the gap in a hybrid made for molecules, with unscreened exchange at long range", "method": {"name": "a long-range corrected hybrid, starting from the crystal as relaxed in r²SCAN", "program": "dft", "settings": {"hybrid": "CAM-B3LYP"}, "run_in": "CAM-B3LYP", "as_run": ["The DFT code calculated the crystal as relaxed in r²SCAN, with no atom moved, in CAM-B3LYP, which has 19% exact exchange at short range and 65% at long range, with parameters fitted to molecules."], "in_general": "CAM-B3LYP (Yanai et al., 2004) and LC-ωPBE (Vydrov and Scuseria, 2006) lack a crystal's screening. Spin–orbit coupling and zero-point motion are left out. Allowing for those, in our tests CAM-B3LYP's gaps were 1 to 3 eV too wide in semiconductors and main-group oxides, and LC-ωPBE's 4 to 5, reaching 5 and 7 with partly filled d shells. CAM-B3LYP was within about 1 eV in alkali halides and alkaline-earth fluorides. The DFT code gives the levels and the moments. Our own scripts find the band edges, taking levels between the k-mesh's points from a like hybrid of shorter range."}, "notes": ["The DFT code calculated the crystal as relaxed in r²SCAN, with no atom moved, in CAM-B3LYP, which has 19% exact exchange at short range and 65% at long range, with parameters fitted to molecules."], "values": {"band_gap_by_CAM-B3LYP_in_eV": 3.63}, "structure": {"cell": {"a": 6.472, "b": 5.574, "c": 5.596, "beta": 119.16}, "sites": [["Ni", "4c", 0.25, 0.25, 0], ["P", "8f", 0.1953, 0.115, 0.3332]], "relaxed_in": "r²SCAN", "starting_structure": "a measured one from the Crystallography Open Database"}, "notes_on_the_results": {"notes": ["Band gap (CAM-B3LYP): 3.63 eV, indirect, from the zone-boundary point k = (0.5, 0.5, −0.5) to a point near k = (0.5, 0, −0.62). The least direct gap is 4.26 eV, at a point near k = (0.42, 0.56, −0.45). r²SCAN's own gap is 0.49 eV, from a point near k = (0.45, 0.22, −0.44) to a point near k = (0.5, 0, −0.62), and its least direct gap is 0.54 eV. Here k is in the reciprocal axes of the conventional cell."]}, "run_times": {"this_calculation": ["CAM-B3LYP single point (6 atoms, 175 k-points): 24 s on 16 vCPUs (AMD EPYC).", "The DFT code, double-range-separated hybrid single point with band energies (6 atoms, 175 k-points, bands at 10 k-points): 79 s on 16 vCPUs (AMD EPYC).", "Together these used 27 vCPU-minutes."]}}